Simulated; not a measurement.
{"formula": "Cu2HgSiS4", "space_group": "Pmn2_1", "property": "effective masses", "method": {"name": "r²SCAN without spin–orbit coupling or phonons, as the bare bands' conductivity masses, averaged over each edge's carriers at 300 K", "program": "The DFT code and BoltzTraP2 26.3.1"}, "notes": ["A carrier's mass is the harmonic mean over directions.", "The distance to the next band is the least at one k-point, among the states within 0.1 eV of the edge.", "The remaining notes are on the crystal's structure and ground state.", "r²SCAN puts Cu's and Ag's filled d levels too high, so such a compound's gap is typically 0.6 to 1.1 eV too narrow, and can close."], "caution": "Some of these results are doubtful; see the notes after them.", "values": {"electron_mass_mₑ": 0.23, "electron_masses_by_direction_mₑ": {"along a": 0.19, "along c": 0.21, "along b": 0.34}, "electron_density_of_states_mass_mₑ": 0.22, "effective_density_of_conduction_states_at_300_K_per_cm3": 2.6e+18, "conduction_bottom_at": "Γ", "distance_to_the_next_conduction_band_eV": 0.49, "hole_mass_mₑ": 1.1, "hole_masses_by_direction_mₑ": {"along a": 0.6, "along c": 1.9, "along b": 2.4}, "hole_density_of_states_mass_mₑ": 1.5, "effective_density_of_valence_states_at_300_K_per_cm3": 4.5e+19, "valence_top_at": "Γ", "distance_to_the_next_valence_band_eV": 0.02}, "structure": {"cell": {"a": 7.611, "b": 6.447, "c": 6.267}, "sites": [["Cu", "4b", 0.2489, 0.1734, 0], ["Hg", "2a", 0, 0.3479, 0.4949], ["Si", "2a", 0, 0.6812, 0.0056], ["S", "2a", 0, 0.3575, 0.0894], ["S", "2a", 0, 0.7117, 0.6648], ["S", "4b", 0.2228, 0.8407, 0.1362]], "relaxed_in": "r²SCAN", "starting_structure": "a calculated one from the Materials Project"}, "ground_state": {"method": "r²SCAN", "program": "dft", "energy_above_hull_meV_per_atom": 0, "magnetic_order": "none"}, "notes_on_the_results": {"notes": ["The gap of these bands, 0.74 eV, is well under HSE06's with spin–orbit coupling, 1.64, so a light band's mass is probably too light."], "on_the_method": {"known_error": "These bands' gap is far from HSE06's, which our tests don't cover, and a light band's mass can then be off by a factor of two or more."}}, "run_times": {"this_property": ["r²SCAN single point with band energies, 6 runs (16 atoms, 72 k-points): from 22 s (bands at 45 k-points) to 95 s (bands at 320 k-points) on 16 vCPUs, summing to 5.5 min.", "BoltzTraP2, band interpolation and Boltzmann transport (16 atoms, 5 bands, 500 irreducible k-points): 27 s on 4 vCPUs (Intel Xeon).", "Together these used 90 vCPU-minutes."]}}